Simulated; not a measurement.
{"formula": "Hf6WSb2", "space_group": "P-62m", "property": "optical response and colour of a metal", "method": {"name": "r²SCAN", "program": "dft", "known_error": "In our tests on 21 metals, its reflectance near 633 nm missed the measured one by 4 percentage points in the median, but by 19 to 28 in copper, TiN and AuAl₂, and in an earlier test by 38 in VN."}, "notes": ["The spectrum is that of independent particles, without local fields or spin–orbit coupling. The free electrons' damping isn't calculated, but taken as 0.1 eV. The transitions between bands are smeared by 0.1 eV, and their lifetimes, which would smooth peaks and dips, are left out.", "A reflectance is a flat surface's at normal incidence, and the colour is that of its mirror reflection in daylight. They and ε are means over polarisations. The film is free-standing and has that mean ε, and the sunlight is AM1.5G. The sphere is far smaller than the wavelength, and a value for a range is a mean over photon energy.", "The lowest plasmon is taken as the first energy at which ε₁ rises through zero with an ε₂ under 2, or under 5 if that zero is sharp. The strongest peak of energy loss can lie far higher. Over 8 eV ε₁ often grazes zero, so the plasmon can be many eV wide, and another zero could have counted. Its energy hasn't been tested against measurement."], "structure": {"cell": {"a": 7.779, "c": 3.684}, "sites": [["Hf", "3f", 0.3945, 0, 0], ["Hf", "3g", 0.7488, 0, 0.5], ["W", "1a", 0, 0, 0], ["Sb", "2d", "1/3", "2/3", 0.5]], "relaxed_in": "r²SCAN", "starting_structure": "a calculated one from the Open Quantum Materials Database"}, "values": {"unscreened_plasma_energy_of_free_electrons_eV": 2.27, "least_unscreened_plasma_energy_over_polarisations_eV": 1.77, "polarisation_of_plasmon_and_onset": "along c", "lowest_plasmon_eV": 18.33, "interband_onset_eV": null, "reflectance_percent": {"450 nm": 51, "550 nm": 53, "633 nm": 54, "650 nm": 55}, "permittivity_at_633_nm": {"ε1": 1.8, "ε2": 21}, "interband_ε2": {"0.5 eV": 76, "0.75 eV": 40, "1 eV": 46, "1.25 eV": 32, "1.5 eV": 26, "2 eV": 20, "3 eV": 14, "5 eV": 10}, "colour_CIELAB": {"L*": 78, "a*": 1, "b*": 2, "C*": 2}, "sunlight_absorbed_by_an_opaque_piece_percent": 44, "daylight_through_a_10_nm_film_percent": 22, "width_of_hyperbolic_range_eV": 0.0, "absorption_of_a_small_sphere_in_water_um2_per_um3": {"400 to 700 nm": 14, "700 to 1350 nm": 4.7}, "mean_interband_ε2_from_800_to_2500_nm": 41}, "ground_state": {"method": "r²SCAN", "program": "dft", "energy_above_hull_meV_per_atom": 83, "magnetic_order": "none"}, "notes_on_the_results": {"notes": ["The free electrons' plasma energy is 2.27 eV (1.8 across c and 3.0 along c). The plasmon is given for light polarised along c, where the crystal conducts best. That polarisation's ε₁ first rises through zero at 0.69 eV, but with an ε₂ of 42 that is too damped to count as a plasmon. The lowest zero that is sharp, or has little loss, is the plasmon at 18.33 eV.", "For light polarised along c, the ε₂ of the transitions between bands is already over 1 at 0.3 eV, the lowest energy that is looked at, so no onset is given. A clear window, in which it stays under 1 just above the plasmon, is looked for only where the plasmon lies under 5 eV.", "At 633 nm, by axis, ε is 5.9 + 21i across c and −6.6 + 20i along c. Depending on the polarisation, it reflects 51% across c and 61% along c, a contrast of 10 points.", "The absorption of a small sphere of it in water has no strong, clear peak between 0.5 and 5 eV, but rises to 48 μm² per μm³ by 5 eV. The sphere's plasmon needs ε₁ near −3.5 and a small ε₂.", "From 1.51 eV to 2.26 eV, ε₁ is negative for one polarisation and positive for another, and that is the widest of several such stretches. But to count as hyperbolic it has to be larger in size than ε₂ in both, and no such range is 0.05 eV wide. Within that stretch it comes nearest at 2.00 eV, where ε is 6.7 + 21i across c and −5.7 + 18i along c."]}, "run_times": {"this_property": ["r²SCAN single point with independent-particle optics (9 atoms, 432 k-points, 192 bands, k·p interpolation between the k-points): 4.3 min on 4 vCPUs (Intel Xeon)."]}}